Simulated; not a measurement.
{"formula": "FrPaO3", "space_group": "Pm-3m", "property": "band gap", "method": {"name": "HSE06, without phonons or spin–orbit coupling, but for the values that name the coupling", "program": "dft", "known_error": "In our three tests on gaps that end in an empty f level, HSE06 without spin–orbit coupling lay 0 to 1.1 eV above the measured optical gap."}, "notes": ["The change that spin–orbit coupling makes to the gap is from HSE06 made self-consistent with it.", "The remaining notes are on the crystal's structure and ground state.", "Nearly all the compounds of Fr from which the hull is built are copies of like elements' compounds, so a missing competing phase is likelier than usual.", "Few compounds of Pa have been made, so a missing competing phase is likelier than usual."], "structure": {"cell": {"a": 4.459}, "sites": [["Fr", "1a", 0, 0, 0], ["Pa", "1b", 0.5, 0.5, 0.5], ["O", "3c", 0, 0.5, 0.5]], "relaxed_in": "r²SCAN", "starting_structure": "a guess, made by putting other elements into another crystal's structure, with its cell estimated from like compounds, by learned potentials and a fit to DFT's volumes"}, "values": {"band_gap_eV": 4.5, "gap_type": "indirect", "valence_top_at": "Γ", "conduction_bottom_at": "R", "least_direct_gap_eV": 4.65, "least_direct_gap_at": "Γ", "band_gap_with_spin_orbit_eV": 3.69, "least_direct_gap_with_spin_orbit_eV": 4.1}, "ground_state": {"method": "r²SCAN", "program": "dft", "energy_above_hull_meV_per_atom": 0, "band_gap_eV": 3.0, "band_gap_with_spin_orbit_eV": 2.28, "magnetic_order": "none"}, "run_times": {"this_property": ["HSE06 single point with band energies (5 atoms, 5×5×5 k-mesh, bands at 4 k-points): 2.9 min on 16 vCPUs (Intel Xeon).", "HSE06 single point (5 atoms, 54 k-points): 14 s on 16 vCPUs (Intel Xeon).", "HSE06+SOC single point (5 atoms, 54 k-points): 2.0 min on 16 vCPUs (Intel Xeon).", "Together these used 83 vCPU-minutes."]}}